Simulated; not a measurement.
{"film": "amorphous In–Ga oxide (In:Ga = 1:2)", "defect": "an oxygen vacancy", "method": "Plane-wave PAW DFT in VASP 6.6.1, with the potentials In_d, Ga_d_GW, Zn, O and H, at 450 eV, in a periodic amorphous cell of about 72 metal atoms, made self-consistent at the one k-point (¼, ¼, ¼). Each run begins with a rough one in PBEsol, which in a charged cell gives a BRMIX warning, as it starts from neutral atoms. Every run is a single point at a structure that r²SCAN relaxed in our DFT code, in a cell that a learned potential had quenched. A defect's structure is a minimum from a search about one site. It needn't be the lowest there, nor its charge the stable one. The cell has one defect for about 100 O, and a uniform background cancels any charge. Its O are matched to the perfect film's by the least movement, which also names any vacant site, and a distance from the defect is from the nearest of that site and its H. r²SCAN and LAK are meta-GGAs, and HSE06 is a screened hybrid. A hyperfine coupling, as ESR or ENDOR sees it, is between the cell's one unpaired electron and a nucleus, with the atoms at rest, scalar relativity and no spin–orbit coupling. It has an isotropic (Fermi contact) part and a dipolar one, and its principal values include both. The core's polarisation is included for O, and left out for the metals. The nuclear g-factors are 5.586 for ¹H, −0.758 for ¹⁷O, 1.231 for ¹¹⁵In, 1.344 for ⁶⁹Ga and 0.350 for ⁶⁷Zn, from PySCF's table. An atom's spin is that within its own sphere, so the atoms' spins add up to less than one, and H's small sphere holds only about 37% of a neutral H atom's. The spread is the share of the atoms over which the spin lies, by the participation ratio of their spins' sizes. The pattern's standard deviation is that in field of all the ESR lines together, resolved splittings included, from the couplings of all the cell's In, Ga and H, taken as those isotopes, over all directions, at a g of 2 and in a much greater field. It isn't one line's width, and where one nucleus gives most of it, ESR may see separate lines. In, Ga and Zn count as bonded to O within 2.65, 2.35 and 2.5 Å, and to H within 2.45, 2.2 and 2.25, and H to O within 1.3.", "film's_making": "The film is modelled by 8 cubic, periodic and stoichiometric cells of 180 atoms, with no surface and no hydrogen of their own. A learned potential cooled each from a melt, at 10 K/ps from 1,900 to 700 K, at no pressure. r²SCAN relaxed the cells to zero pressure, though a cube keeps a shear stress of about 1 GPa, and aged them: it put a vacancy (neutral, and +2) or a proton at each O, or a hydride beside each metal atom, relaxed, undid that and relaxed again, and kept any form that was over 0.04 eV lower with no O–O or metal–metal bond. A wider search can still find lower ones. A sputtered or ALD film isn't made so, and its structure may differ.", "known_errors": "Such a form is almost never the stable one, and many sites have none. Of about 2,100, 99% lay over the mean of the two neighbouring charges in HSE06, and a neutral H atom by 1.7 to 3.2 eV. In eight small radicals in r²SCAN, each element's largest principal values were on average within 3% of those of PySCF with all electrons. In another, whose spin lies in a p orbital of O, r²SCAN's isotropic part there was 50% too large, and HSE06's 4%. At a Zn with spin in its d shell, the core's term that is left out can exceed the isotropic coupling. In six defects' cells in r²SCAN, four k-points moved the largest isotropic coupling by at most 3%, though in three the gap closed, so a larger cell, which wasn't tried, might not hold the electron so. LAK's and HSE06's values are at r²SCAN's structure, and would differ at their own. No second code has repeated a film.", "lab_check": "Against the largest principal values at ten nuclei, of interstitial Zn in ZnSe, H in CaF₂, muonium in MgO and the radicals ZnH, GaO and InO, HSE06's median miss was 5%, with eight within 30%, which passes our bars of 15% and three quarters. r²SCAN's was 5%, and LAK's 6%. But the only Ga and In among them, in GaO and InO, were 46 and 68% too small in HSE06, 30 and 44% in r²SCAN, and 10 and 12% in LAK. We found no measured coupling of a vacancy, or in a film.", "series": "Hyperfine couplings: oxygen vacancies in amorphous In–Ga oxide (In:Ga = 1:2)", "cell": {"name": "cell 2, site 159", "atoms_with_no_defect": "In24 Ga48 O108", "side_Å": 13.1, "film's_density_g/cm³": 5.82}, "charge": "+1", "metals_about_the_vacant_site_in_the_perfect_film": "In4", "atoms_within_4_Å_of_the_defect_or_described_below,_by_their_numbers_in_this_cell,_xyz_in_Å": "the vacant site: 0.00 0.00 0.00; O 79: -1.60 1.02 0.31; In 22: -1.61 -0.08 -1.45; In 17: 1.42 0.03 -1.76; In 20: 0.06 2.15 0.78; O 138: 2.10 -0.52 1.62; O 104: -0.25 -1.84 -2.12; O 75: -0.26 0.85 -2.79; O 146: -2.36 -1.90 -0.69; O 96: 2.75 1.33 -0.66; O 133: -0.97 -1.31 2.79; Ga 43: 2.42 -2.09 0.68; O 142: 0.83 -3.06 0.84; O 82: 2.70 -1.65 -1.14; O 100: 1.70 2.49 1.85; Ga 26: -2.80 1.71 1.56; In 15: 1.00 -0.94 3.37; In 6: -1.17 -3.05 1.69; O 105: -1.30 2.42 2.57; In 23: 3.39 1.15 1.32; O 167: -0.47 3.86 -0.37", "about_this_form": ["In r²SCAN this form's highest filled level lies over the conduction edge or within 0.6 eV of it, so in a larger cell the band may take its electrons."], "electrons": "one more than O²⁻, OH⁻, H⁻ and H₂ need", "spin's_spread": {"r²SCAN": 0.071, "LAK": 0.067, "HSE06": 0.058}, "atom_with_the_most_spin_in_its_sphere": {"r²SCAN": "In 17", "LAK": "In 17", "HSE06": "In 17"}, "nuclei,_which_are_any_H_and_the_atoms_with_the_most_spin_or_contact_density": [{"nucleus": "¹¹⁵In of atom 17", "neighbours": "O at 2.14, 2.16, 2.20, 2.35 and 2.54 Å; nearest metal In at 3.05 Å", "from_the_defect_Å": 2.26, "in_the_perfect_film": "O at 2.11, 2.14, 2.15, 2.21, 2.33 and 2.38 Å; nearest metal In at 3.10 Å", "moved_from_there_Å": 0.32, "spin_in_s,_p_and_d": {"r²SCAN": "0.079 0.031 0.010", "LAK": "0.082 0.035 0.009", "HSE06": "0.094 0.032 0.011"}, "isotropic_coupling_MHz": {"r²SCAN": 2528, "LAK": 2419, "HSE06": 2717}, "principal_values_MHz": {"r²SCAN": [2487, 2491, 2607], "LAK": [2371, 2374, 2510], "HSE06": [2673, 2675, 2805]}}, {"nucleus": "¹¹⁵In of atom 20", "neighbours": "O at 1.99, 2.07, 2.13 and 2.27 Å; nearest metal Ga at 3.00 Å", "from_the_defect_Å": 2.29, "in_the_perfect_film": "O at 2.01, 2.09, 2.20, 2.23 and 2.26 Å; nearest metal Ga at 3.04 Å", "moved_from_there_Å": 0.15, "spin_in_s,_p_and_d": {"r²SCAN": "0.040 0.024 0.008", "LAK": "0.040 0.025 0.008", "HSE06": "0.044 0.024 0.009"}, "isotropic_coupling_MHz": {"r²SCAN": 1249, "LAK": 1156, "HSE06": 1263}, "principal_values_MHz": {"r²SCAN": [1218, 1224, 1306], "LAK": [1121, 1126, 1221], "HSE06": [1229, 1234, 1325]}}, {"nucleus": "¹⁷O of atom 75", "neighbours_(and_how_many_O_each_metal_has)": "Ga at 1.88 Å (4 O), In at 2.11 Å (5 O), In at 2.14 Å (5 O)", "from_the_defect_Å": 2.93, "in_the_perfect_film": "Ga at 1.86 Å (4 O), In at 2.09 Å (5 O), In at 2.15 Å (6 O)", "moved_from_there_Å": 0.09, "spin_in_s,_p_and_d": {"r²SCAN": "0.010 0.062 0.000", "LAK": "0.010 0.065 0.000", "HSE06": "0.011 0.064 0.000"}, "isotropic_coupling_MHz": {"r²SCAN": -94, "LAK": -96, "HSE06": -102}, "principal_values_MHz": {"r²SCAN": [-82, -82, -119], "LAK": [-84, -85, -119], "HSE06": [-88, -89, -129]}}, {"nucleus": "¹⁷O of atom 79", "neighbours_(and_how_many_O_each_metal_has)": "Ga at 1.86 Å (4 O), In at 2.07 Å (4 O), In at 2.08 Å (5 O)", "from_the_defect_Å": 1.92, "in_the_perfect_film": "Ga at 1.83 Å (4 O), In at 2.06 Å (5 O), In at 2.09 Å (5 O)", "moved_from_there_Å": 0.84, "spin_in_s,_p_and_d": {"r²SCAN": "0.012 0.037 0.000", "LAK": "0.012 0.044 0.000", "HSE06": "0.013 0.036 0.000"}, "isotropic_coupling_MHz": {"r²SCAN": -109, "LAK": -111, "HSE06": -115}, "principal_values_MHz": {"r²SCAN": [-101, -102, -124], "LAK": [-102, -103, -126], "HSE06": [-107, -108, -132]}}, {"nucleus": "¹¹⁵In of atom 22", "neighbours": "O at 2.08, 2.10, 2.11, 2.11 and 2.32 Å; nearest metal Ga at 3.02 Å", "from_the_defect_Å": 2.17, "in_the_perfect_film": "O at 2.06, 2.06, 2.09, 2.11 and 2.24 Å; nearest metal In at 3.10 Å", "moved_from_there_Å": 0.48, "spin_in_s,_p_and_d": {"r²SCAN": "0.012 0.002 0.001", "LAK": "0.011 0.001 0.001", "HSE06": "0.014 0.003 0.001"}, "isotropic_coupling_MHz": {"r²SCAN": 385, "LAK": 309, "HSE06": 402}, "principal_values_MHz": {"r²SCAN": [379, 381, 396], "LAK": [301, 304, 321], "HSE06": [394, 396, 415]}}, {"nucleus": "¹¹⁵In of atom 23", "neighbours": "O at 2.09, 2.09, 2.13, 2.16 and 2.21 Å; nearest metal Ga at 3.11 Å", "from_the_defect_Å": 3.81, "in_the_perfect_film": "O at 2.08, 2.09, 2.11, 2.18 and 2.21 Å; nearest metal Ga at 3.07 Å", "moved_from_there_Å": 0.06, "spin_in_s,_p_and_d": {"r²SCAN": "0.004 0.000 0.001", "LAK": "0.004 0.000 0.001", "HSE06": "0.004 0.000 0.001"}, "isotropic_coupling_MHz": {"r²SCAN": 133, "LAK": 100, "HSE06": 120}, "principal_values_MHz": {"r²SCAN": [131, 132, 135], "LAK": [99, 99, 102], "HSE06": [119, 119, 123]}}], "ESR_pattern's_standard_deviation_mT": {"whole": {"r²SCAN": 293.0, "LAK": 277.5, "HSE06": 310.9}, "without_the_nucleus_that_adds_most": {"r²SCAN": 136.0, "LAK": 124.1, "HSE06": 137.3}}, "run_times": ["r²SCAN single point with spin, and hyperfine couplings, in VASP (179 atoms): 2,224 s on 16 vCPUs (AMD EPYC).", "LAK single point with spin, and hyperfine couplings, in VASP (179 atoms): 3,062 s on 16 vCPUs (Intel Xeon).", "HSE06 single point with spin, and hyperfine couplings, in VASP (179 atoms): 4,070 s on 32 vCPUs (Intel Xeon)."]}